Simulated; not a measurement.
{"formula": "Nb2VS6", "space_group": "C2/m", "property": "one free layer's structure and bands, and the energy to peel it off the crystal", "method": {"name": "r²SCAN+rVV10", "program": "dft", "known_error": "Layers with moments or a Hubbard U are all but untested against measurement, and in our tests of r²SCAN+rVV10 on others its exfoliation energies lay within the wide scatter of measurements for three crystals and 35% under the one measurement for a fourth, and of gapless layers only graphene has been compared, whose work function it put 0.3 eV too low."}, "notes": ["The layer's values leave out spin–orbit coupling.", "The free layer keeps the order of spins that it has within the crystal, and no other was tried.", "r²SCAN can give a metal moments that the real one lacks, so the layer's may be false, and so may the bands that it has with them.", "The crystal's spins or orbitals distort it. The bulk structure given here averages that out, but the layer keeps it, and its strain and contacts are counted from the distorted crystal.", "The shortest contact between the crystal's layers is S–S.", "The layer was relaxed with about 14 Å of vacuum between its images, keeping its symmetry, and wasn't tested for distortions or unstable vibrations. Its cell is converged to about 0.3% by its stress, with any steps made between relaxations in fixed cells.", "The space group and the ground state are the bulk crystal's, as are the sizes of the errors in the later notes, though their warnings about the method hold for the layer too.", "The remaining notes are on the crystal's structure and ground state.", "Without a U, r²SCAN+rVV10 can turn an insulating sulfide or selenide with moments into a metal, as r²SCAN did GaV₄S₈ in our tests, though most such metals had no gap in HSE06 either.", "r²SCAN+rVV10 can give a metal moments that are too large, or that the real one lacks, and can choose the wrong order."], "caution": "Some of these results are doubtful; see the notes after them.", "structure": {"free_layer": {"layer_group_in_its_standard_setting": "p-1", "cell": {"a": 6.774, "b": 8.948, "gamma": 100.79}, "columns": ["element", "x", "y", "height_Å", "moment_within_its_sphere_μB"], "atoms": [["Nb", 0.3244, 0.3113, -0.091, 0.0], ["Nb", 0.8244, 0.3113, -0.091, 0.0], ["Nb", 0.1756, 0.6887, 0.091, 0.0], ["Nb", 0.6756, 0.6887, 0.091, 0.0], ["V", 0.0, 0.0, 0.0, 1.6], ["V", 0.5, 0.0, 0.0, -1.6], ["S", 0.2752, 0.1006, -1.52, 0.01], ["S", 0.7752, 0.1006, -1.52, -0.01], ["S", 0.4464, 0.7818, -1.476, 0.0], ["S", 0.9464, 0.7818, -1.476, 0.0], ["S", 0.1104, 0.4459, -1.438, -0.01], ["S", 0.6103, 0.4459, -1.438, 0.01], ["S", 0.3896, 0.5541, 1.438, 0.01], ["S", 0.8897, 0.5541, 1.438, -0.01], ["S", 0.0536, 0.2182, 1.476, 0.0], ["S", 0.5536, 0.2182, 1.476, 0.0], ["S", 0.2248, 0.8994, 1.52, -0.01], ["S", 0.7248, 0.8994, 1.52, 0.01]], "relaxed_in": "r²SCAN+rVV10"}, "bulk_crystal": {"cell": {"a": 15.569, "b": 3.387, "c": 7.136, "beta": 107.96}, "sites": [["Nb", "4i", 0.348, 0, 0.6816], ["V", "2a", 0, 0, 0], ["S", "4i", 0.1629, 0, 0.0793], ["S", "4i", 0.1706, 0, 0.5792], ["S", "4i", 0.505, 0, 0.7571]], "relaxed_in": "r²SCAN+rVV10", "starting_structure": "a calculated one from the Alexandria database"}}, "values": {"exfoliation_energy_meV_per_Å2": 20.8, "exfoliation_energy_meV_per_atom": 69, "exfoliation_energy_from_a_better_stacking_meV_per_Å2": 23.0, "layer_band_gap_eV": 0.0, "layer_states_at_fermi_level_per_eV_per_atom": 0.4, "layer_work_function_eV": 5.75, "layer_magnetic_order": "antiferromagnetic", "layer_thickness_between_outermost_nuclei_Å": 3.04, "layer_strain_when_freed_percent": 0.0, "layer_spacing_in_the_crystal_Å": 6.01, "shortest_contact_between_layers_Å": 3.61}, "ground_state": {"method": "r²SCAN+rVV10", "program": "dft", "energy_above_hull_meV_per_atom": 52, "magnetic_order": "antiferromagnetic"}, "notes_on_the_results": {"notes": ["By an estimate from runs of rigid layers, the crystal would gain 2.2 meV/Å² by sliding its layers to another stacking.", "The cell given is the layer's magnetic one, with 2 times the area of its chemical cell.", "The remaining notes are on the crystal's structure and ground state.", "In its magnetic order, a distortion shifts atoms by up to 0.02 Å, which is averaged out in the structure that is given."]}, "run_times": {"this_property": ["r²SCAN+rVV10 single point, 11 runs (18 atoms, spin-polarised): from 25 s (56 k-points, cell with vacuum) to 1.8 min (616 k-points) on 16 vCPUs (AMD EPYC), summing to 15 min.", "r²SCAN+rVV10 relaxation in a fixed cell, 4 runs (18 atoms, 56 k-points, spin-polarised, cell with vacuum): from 33 s (5 steps) to 39 s (7 steps) on 16 vCPUs (AMD EPYC), summing to 2.3 min.", "r²SCAN+rVV10 single point with band energies (18 atoms, 56 k-points, bands at 154 k-points, spin-polarised, cell with vacuum): 55 s on 16 vCPUs (AMD EPYC).", "Together these used 4.8 vCPU-hours."]}}